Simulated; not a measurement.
{"formula": "Sn3IrS8", "space_group": "C2/m", "property": "phonon spectrum", "method": {"name": "harmonic phonons by finite displacements in r²SCAN+rVV10", "program": "The DFT code for the forces and phonopy 4.13 for the interpolation, with our own scripts for the force constants and sums", "known_error": "In our tests on crystals that r²SCAN makes metals without moments, the entropy at 298 K was typically 2% from the measured one and at worst 13% too low (13 crystals), the highest optical frequency at Γ, without any longitudinal shift, typically 4% and at worst 14% (14), and the zone's boundary wasn't tested."}, "notes": ["The force constants are from frozen waves at 6 distinct wavevectors, on a superlattice that is at least 13 Å across. The softest waves were calculated again with more k-points.", "The electrons are smeared by 0.15 eV, which weakens any anomaly that comes from the Fermi surface.", "The sums over the modes are given whether or not the crystal survives to each temperature, and leave out anharmonicity, thermal expansion and the electrons' part.", "The k-points can move a metal's low modes far: in our tests a denser mesh raised one by half in one metal, and made a large imaginary one real in another.", "An instability that the Fermi surface causes between the calculated wavevectors could be missed, as could a weak one to a uniform strain.", "The Debye temperature is that of a Debye spectrum with the same mean frequency, and can lie far from the usual one, which rests on the sound waves.", "The dispersion's lines are in the reciprocal axes of the conventional cell, and run from Γ up to the wave that doubles the primitive cell. A point with * is interpolated, which is least sure for the lowest branches, and can make a real mode imaginary.", "Wavevectors q are in the reciprocal axes of the conventional cell.", "The values leave out spin–orbit coupling."], "caution": "Some of these results are doubtful; see the notes after them.", "structure": {"cell": {"a": 12.724, "b": 7.318, "c": 8.293, "beta": 139.12}, "sites": [["Sn", "2a", 0, 0, 0], ["Sn", "4e", 0.25, 0.25, 0], ["Ir", "2b", 0, 0.5, 0], ["S", "4i", 0.0303, 0, 0.7262], ["S", "4i", 0.4664, 0, 0.2475], ["S", "8j", 0.1986, 0.2678, 0.2448]], "relaxed_in": "r²SCAN+rVV10", "starting_structure": "a calculated one, made by putting other elements into a structure from the Materials Project or the Crystallography Open Database and relaxing it with the learned potential PET-OMat"}, "values": {"has_imaginary_modes": null, "highest_frequency_cm-1": 352, "optical_frequencies_at_gamma_cm-1": [73, 74, 94, 96, 101, 108, 142, 163, 171, 205, 223, 225, 227, 236, 243, 247, 248, 250, 250, 282, 289, 290, 294, 296, 298, 303, 312, 315, 315, 318, 330, 333, 352], "frequencies_at_zone_boundary_cm-1": {"q = (0, 0, 1/2)": [9, 32, 32, 73, 74, 96, 98, 101, 109, 146, 168, 172, 199, 202, 223, 228, 237, 245, 245, 249, 252, 252, 271, 292, 293, 294, 294, 305, 306, 307, 309, 317, 318, 327, 334, 346], "q = (1, 0, 0)": [35, 55, 67, 74, 76, 81, 105, 118, 120, 134, 150, 156, 220, 222, 237, 242, 245, 248, 252, 256, 256, 268, 278, 279, 284, 294, 295, 302, 302, 309, 310, 318, 319, 321, 323, 339], "q = (1/2, 1/2, 0)": [42, 48, 68, 72, 74, 86, 111, 119, 124, 133, 138, 157, 221, 231, 235, 237, 242, 247, 251, 258, 261, 264, 271, 278, 285, 291, 297, 303, 304, 306, 308, 317, 320, 322, 324, 341], "q = (1/2, 1/2, 1/2)": [51, 60, 68, 79, 81, 85, 114, 121, 126, 133, 139, 157, 218, 223, 234, 237, 248, 249, 253, 257, 258, 263, 278, 279, 279, 294, 294, 301, 303, 307, 308, 313, 318, 322, 326, 341], "q = (1, 0, 1/2)": [52, 54, 68, 73, 76, 86, 114, 123, 127, 131, 142, 152, 216, 221, 230, 243, 245, 249, 251, 256, 264, 266, 268, 271, 282, 288, 294, 300, 301, 309, 310, 315, 317, 325, 326, 343]}, "dispersion_cm-1": {"(ζ, 0, 0)": {"ζ = 0": [0, 0, 0, 73, 73, 94, 96, 101, 108, 142, 163, 171, 205, 223, 225, 227, 236, 243, 247, 247, 250, 250, 282, 289, 290, 294, 296, 298, 303, 312, 315, 315, 318, 330, 333, 352], "ζ = 1/2*": [19, 53, 65, 68, 71, 87, 89, 110, 112, 138, 160, 162, 212, 217, 229, 240, 242, 245, 249, 252, 253, 258, 274, 282, 290, 292, 294, 302, 303, 307, 313, 318, 319, 326, 326, 347], "ζ = 1": [35, 55, 67, 74, 76, 81, 105, 118, 120, 134, 150, 156, 220, 222, 237, 242, 245, 248, 252, 256, 256, 268, 278, 279, 284, 294, 295, 302, 302, 309, 310, 318, 319, 321, 323, 339]}, "(0, ζ, 0)": {"ζ = 0": [0, 0, 0, 73, 73, 94, 96, 101, 108, 142, 163, 171, 205, 223, 225, 227, 236, 243, 247, 247, 250, 250, 282, 289, 290, 294, 296, 298, 303, 312, 315, 315, 318, 330, 333, 352], "ζ = 1/2*": [31, 60, 66, 73, 84, 101, 105, 109, 123, 126, 145, 157, 224, 233, 234, 241, 242, 249, 252, 259, 262, 262, 269, 278, 285, 287, 299, 303, 304, 310, 312, 316, 318, 319, 324, 342], "ζ = 1": [35, 55, 67, 74, 76, 81, 105, 118, 120, 134, 150, 156, 220, 222, 237, 242, 245, 248, 252, 256, 256, 268, 278, 279, 284, 294, 295, 302, 302, 309, 310, 318, 319, 321, 323, 339]}, "(0, 0, ζ)": {"ζ = 0": [0, 0, 0, 73, 73, 94, 96, 101, 108, 142, 163, 171, 205, 223, 225, 227, 236, 243, 247, 247, 250, 250, 282, 289, 290, 294, 296, 298, 303, 312, 315, 315, 318, 330, 333, 352], "ζ = 1/4*": [22, 22, 23, 73, 74, 94, 96, 100, 109, 145, 165, 170, 208, 211, 218, 233, 235, 244, 247, 248, 250, 252, 279, 286, 291, 296, 297, 299, 305, 310, 313, 315, 318, 330, 331, 351], "ζ = 1/2": [9, 32, 32, 73, 74, 96, 98, 101, 109, 146, 168, 172, 199, 202, 223, 228, 237, 245, 245, 249, 252, 252, 271, 292, 293, 294, 294, 305, 306, 307, 309, 317, 318, 327, 334, 346]}}, "density_of_states": {"bin_width_cm-1": 20, "percent_of_modes": [1, 2, 3, 6, 6, 5, 4, 5, 2, 0, 2, 8, 15, 6, 10, 16, 6, 3]}, "mean_frequency_cm-1": 219, "mean_frequency_by_element_cm-1": {"Sn": 130, "Ir": 136, "S": 262}, "debye_temperature_of_the_mean_frequency_K": 419, "widest_gap_cm-1": 27, "branch_groups": [{"branches": 12, "range_cm-1": [0, 172], "kinetic_energy_percent": {"Sn": 62, "Ir": 19, "S": 19}}, {"branches": 24, "range_cm-1": [199, 352], "kinetic_energy_percent": {"S": 91}}], "zero_point_energy_meV_per_atom": 40.6, "vibrational_free_energy_meV_per_atom": {"50 K": 40, "100 K": 37, "200 K": 22, "298 K": -3, "600 K": -121, "1000 K": -336}, "vibrational_entropy_J_per_K_mol_atoms": {"50 K": 3.1, "100 K": 8.7, "200 K": 20.1, "298 K": 28.6, "600 K": 45.0, "1000 K": 57.6}, "isochoric_heat_capacity_J_per_K_mol_atoms": {"50 K": 5.0, "100 K": 12.1, "200 K": 19.9, "298 K": 22.4, "600 K": 24.3, "1000 K": 24.7}, "isochoric_specific_heat_at_298_K_J_per_g_K": 0.335, "mean_on_site_force_constant_N_per_m": {"Sn": 158, "Ir": 283, "S": 138}, "rms_displacement_along_one_axis_at_298_K_Å": null, "rms_displacement_along_one_axis_at_0_K_Å": null, "rms_displacement_by_axis_at_298_K_Å": null}, "ground_state": {"method": "r²SCAN+rVV10", "program": "dft", "energy_above_hull_meV_per_atom": 35, "magnetic_order": "none"}, "notes_on_the_results": {"notes": ["The zone's boundary is listed only where a wave doubles the cell. The softest mode there has 55% of its kinetic energy on Ir, 25% on S and 20% on Sn. Ir moves furthest.", "A mode at Γ or on the zone's boundary is too soft, beside the calculation's noise, to be sure of its frequency or that it's real, so the displacements are unsettled and may be far off, and the sums at 50 to 200 K are less sure than the rest.", "The remaining notes are on the crystal's structure and ground state.", "The ground state's Fermi level lies about 0.3 eV below a gap of about 1.7 eV, with 1 hole between them for every 12 atoms."]}, "run_times": {"this_property": ["r²SCAN+rVV10 single point, 116 runs: from 13 s (12 atoms, 256 k-points) to 79 s (24 atoms, 288 k-points) on 16 vCPUs (AMD EPYC), summing to 68 min.", "phonopy, phonon spectrum and thermal properties from given force constants (12 atoms): 3 s on 4 vCPUs (Intel Xeon).", "phonopy, phonon density of states from given force constants (12 atoms): 2 s on 4 vCPUs (Intel Xeon).", "phonopy, phonon dispersion from given force constants (12 atoms): 2 s on 4 vCPUs (Intel Xeon).", "Together these used 18 vCPU-hours."]}}